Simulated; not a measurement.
{"formula": "Y2P4O13", "space_group": "C222_1", "property": "surface energy and band edges", "of": {"face": "(0 1 0)", "termination": "2 O, with 2 P at 1.46 Å beneath it as cut"}, "method": {"name": "r²SCAN on a slab", "program": "dft"}, "notes": ["The cut isn't flat, but goes round some atoms.", "The cut breaks 6.6 Y–O (2.24 Å) bonds per nm², for the two new faces together.", "The slab is bare and stoichiometric. A learned potential (PET-OMat) chose its cut and starting positions, from which r²SCAN relaxed it.", "The remaining notes are on the crystal's structure and ground state.", "The gap in r²SCAN is typically 20 to 30% too narrow, by our tests."], "caution": "Some of these results are doubtful; see the notes after them.", "values": {"surface_energy_J_per_m2": null, "ionisation_energy_eV": null, "electron_affinity_eV": null}, "structure": {"cell": {"a": 7.041, "b": 17.35, "c": 8.588}, "sites": [["Y", "8c", 0.2502, 0.1465, 0.1467], ["P", "8c", 0.2138, 0.4359, 0.2737], ["P", "8c", 0.2407, 0.1594, 0.5008], ["O", "4b", 0, 0.4109, 0.25], ["O", "8c", 0.0789, 0.3518, 0.9032], ["O", "8c", 0.0787, 0.1574, 0.3828], ["O", "8c", 0.2044, 0.0837, 0.6062], ["O", "8c", 0.2092, 0.1162, 0.8962], ["O", "8c", 0.2336, 0.4797, 0.7017], ["O", "8c", 0.244, 0.2278, 0.6067]], "relaxed_in": "r²SCAN", "starting_structure": "a calculated one from the Materials Project", "slab": {"atoms": 76, "thickness_A": 17.3, "surface_cell": {"a": 7.04, "b": 8.59, "gamma": 90.0}}}, "ground_state": {"method": "r²SCAN", "program": "dft", "energy_above_hull_meV_per_atom": 7, "magnetic_order": "none"}, "notes_on_the_results": {"notes": ["More than 3.5 Å below the face, neighbouring atoms move 0.5 Å against each other as the slab relaxes, so it may no longer be a piece of this crystal. So its figures are unreliable, and none is given as a value.", "The remaining notes are on the crystal's structure and ground state.", "Learned potentials relaxed some other structures of this formula and put them higher, and DFT didn't calculate them, so one may still be lower."], "on_the_method": {"known_error": "None applies, since it gives no value."}}, "run_times": {"this_property": ["The learned potential PET-OMat, first guess at the structure, which DFT may not use (38 atoms): 12 s on 4 vCPUs (AMD EPYC).", "The learned potential PET-OMat, screening and relaxations of candidate slabs, 4 runs: from 2.8 min (at most 128 atoms, 1 face) to 19 min (at most 128 atoms, 11 faces) on 16 vCPUs (AMD EPYC), summing to 37 min.", "r²SCAN relaxation in a fixed cell, 9 runs (cell with vacuum): from 50 s (114 atoms, 6 k-points, 7 steps) to 3.4 min (190 atoms, 2 k-points, 8 steps) on 16 vCPUs (Intel Xeon), summing to 15 min.", "r²SCAN single point, 14 runs: from 14 s (76 atoms, 4 k-points, cell with vacuum) to 3.4 min (190 atoms, 6 k-points, cell with vacuum) on 16 vCPUs (Intel Xeon), summing to 15 min.", "r²SCAN single point, 2 runs (38 atoms): 41 s (3×3×3 k-mesh) and 61 s (36 k-points) on 4 vCPUs (Intel Xeon).", "r²SCAN single point with band energies, 4 runs (cell with vacuum): from 1.7 min (114 atoms, 9 k-points, bands at 16 k-points) to 13 min (190 atoms, 6 k-points, bands at 14 k-points) on 16 vCPUs (Intel Xeon), summing to 23 min.", "r²SCAN single point with band energies (38 atoms, 3×3×3 k-mesh, bands at 1 k-point): 45 s on 4 vCPUs (Intel Xeon).", "HSE06 single point with band energies (38 atoms, 3×3×3 k-mesh, bands at 2 k-points): 68 s on 16 vCPUs (AMD EPYC).", "HSE06 single point, 4 runs (cell with vacuum): from 1.8 min (76 atoms, 4 k-points) to 3.7 min (114 atoms, 2 k-points) on 16 vCPUs (Intel Xeon), summing to 12 min.", "Together these used 28 vCPU-hours.", "These runs were for 5 cuts of its faces together."]}}